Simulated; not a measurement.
{"formula": "LaPO4", "space_group": "P2_1/c", "property": "relaxed structure and ground state", "method": {"name": "PBE", "program": "dft", "in_general": "The crystal is relaxed with density functional theory in a plane-wave PAW code, using PBE, a GGA functional, with spin. DFT starts from a learned potential's guess (PET-MAD or PET-OMat) where that lies near the starting structure, and from the starting structure too where the guess goes far. A few collinear magnetic orders are tried wherever a moment survives, and the relaxation keeps the starting symmetry unless such an order lowers it. All this is at 0 K, for perfectly ordered crystals, without zero-point energy, spin–orbit coupling, a Hubbard U or long-range dispersion forces."}, "values": {"volume_Å3_per_atom": 13.19, "density_g_per_cm3": 4.91, "formation_energy_eV_per_atom": -3.014, "band_gap_eV": 4.56, "least_direct_gap_eV": 4.56, "magnetic_order": "none"}, "structure": {"cell": {"a": 6.543, "b": 7.161, "c": 8.337, "beta": 125.89}, "sites": [["La", "4e", 0.187, 0.1589, 0.2854], ["P", "4e", 0.3061, 0.6618, 0.1957], ["O", "4e", 0.1159, 0.6711, 0.6188], ["O", "4e", 0.1913, 0.5064, 0.2505], ["O", "4e", 0.3332, 0.6034, 0.0292], ["O", "4e", 0.4211, 0.2129, 0.1291]], "relaxed_in": "PBE", "starting_structure": "a measured one from the Crystallography Open Database", "before_relaxation": {"space_group": "P2_1/c", "cell": {"a": 6.503, "b": 7.071, "c": 8.28, "beta": 126.59}, "sites": [["La", "4e", 0.1809, 0.1603, 0.2815], ["P", "4e", 0.3074, 0.6639, 0.1953], ["O", "4e", 0.1165, 0.6685, 0.6201], ["O", "4e", 0.1974, 0.5077, 0.2497], ["O", "4e", 0.327, 0.6071, 0.0252], ["O", "4e", 0.4176, 0.2168, 0.1277]]}}, "measured": ["Measured at an unlisted temperature: a = 6.503 Å, b = 7.071 Å, c = 8.280 Å and β = 126.59° (Ni et al., American Mineralogist 80, 21, 1995; COD 9001647). The relaxed volume is 3.5% larger. In the measured cell, the relaxed fractional coordinates put every atom within 0.05 Å of its measured place."], "notes_on_the_results": {"notes": ["Relaxed LaPO₄: space group P2_1/c, 24 atoms in the primitive cell, 13.19 Å³ per atom, 4.91 g/cm³", "Neighbours: La has 9 O at 2.50 to 2.81 Å [1 more O at 3.30 Å]. P has 4 O (2 at 1.55, 1 at 1.56 and 1 at 1.57 Å). O1 has 1 P at 1.57 Å and 3 La (1 at 2.64, 1 at 2.73 and 1 at 2.81 Å). O2 has 1 P at 1.55 Å and 2 La at 2.51 and 2.56 Å. O3 has 1 P at 1.56 Å and 2 La at 2.51 and 2.59 Å. O4 has 1 P at 1.55 Å and 2 La at 2.50 and 2.56 Å.", "Formation energy: −3.014 eV per atom, from double hcp La (space group P6_3/mmc), black P (space group Cmce; measured enthalpies start from red P or else from white P, which lies higher) and O₂ molecules.", "Magnetism: no moments survive from a start with parallel spins.", "Band gap (PBE): 4.56 eV, direct, at the zone-boundary point k = (0.5, 0, 0). The conduction bands are as low at a point near k = (0.35, 0, −0.35), to within 0.01 eV. Here k is in the reciprocal axes of the conventional cell."]}, "run_times": {"this_calculation": ["PBE single point, 2 runs (24 atoms): 18 s (126 k-points) and 21 s (36 k-points, spin-polarised) on 4 vCPUs (Intel Xeon).", "PBE relaxation (24 atoms, 36 k-points, 8 steps): 22 s on 16 vCPUs (Intel Xeon).", "PBE single point with band energies (24 atoms, 36 k-points, bands at 90 k-points): 34 s on 16 vCPUs (Intel Xeon).", "PBE single point with band energies (24 atoms, 36 k-points, bands at 26 k-points): 16 s on 4 vCPUs (Intel Xeon).", "Together these used 19 vCPU-minutes."]}}